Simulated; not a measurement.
{"formula": "Ca2Pd4ZnSi3", "space_group": "P-4m2", "property": "plasma frequency and Fermi velocity", "method": {"name": "r²SCAN", "program": "The DFT code and BoltzTraP2 26.3.1", "known_error": "In our tests on 28 metals, its plasma frequencies missed the measured ones by 13% in the median and were mostly too high, most of all in the magnets Fe and FeSn, at 1.7 and 2.6 times the measured."}, "notes": ["BoltzTraP2 interpolated the bands from 720 irreducible k-points. The sums over the Fermi surface are at 300 K, without spin–orbit coupling. The plasma frequency is Drude's, unscreened. All electrons are taken to have one mean free path λ, which isn't calculated. Correlations that make electrons heavier are left out."], "values": {"plasma_frequency_eV": 4.95, "rms_fermi_velocity_1e5_m_per_s": 6.04, "resistivity_times_mean_free_path_1e-16_ohm_m2": 12.6, "lowest_plasma_frequency_eV": 4.05, "highest_plasma_frequency_eV": 5.35, "resistivity_times_mean_free_path_along_best_axis_1e-16_ohm_m2": 10.4, "resistivity_times_mean_free_path_along_worst_axis_1e-16_ohm_m2": 21.1}, "structure": {"cell": {"a": 4.248, "c": 9.816}, "sites": [["Ca", "2g", 0, 0.5, 0.2516], ["Pd", "1a", 0, 0, 0], ["Pd", "1b", 0.5, 0.5, 0], ["Pd", "2g", 0, 0.5, 0.6333], ["Zn", "1c", 0.5, 0.5, 0.5], ["Si", "1d", 0, 0, 0.5], ["Si", "2g", 0, 0.5, 0.8752]], "relaxed_in": "r²SCAN", "starting_structure": "a calculated one from the Alexandria database"}, "ground_state": {"method": "r²SCAN", "program": "dft", "energy_above_hull_meV_per_atom": 24, "magnetic_order": "none"}, "notes_on_the_results": {"notes": ["The plasma frequency is 5.35 eV in the ab plane and 4.05 along c, with a root mean square of 4.95. On their own k-mesh, these sums have 0.46 states per eV and atom at the Fermi level.", "The resistivity times λ is 10.4 × 10⁻¹⁶ Ω m² in the ab plane and 21.1 along c, with a harmonic mean of 12.6."]}, "run_times": {"this_property": ["r²SCAN single point with band energies (10 atoms, 256 k-points, bands at 56 k-points): 33 s on 4 vCPUs (AMD EPYC).", "r²SCAN single point with band energies, 6 runs (10 atoms, 256 k-points): from 11 s (bands at 126 k-points) to 27 s (bands at 320 k-points) on 16 vCPUs (AMD EPYC), summing to 2.2 min.", "BoltzTraP2, band interpolation and Boltzmann transport, 4 runs (10 atoms, 8 bands): from 6 s (56 irreducible k-points) to 8 s (720 irreducible k-points) on 4 vCPUs (AMD EPYC), summing to 26 s.", "Together these used 39 vCPU-minutes."]}}